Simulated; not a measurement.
{"formula": "Rb2MoO2F4", "space_group": "Ama2", "property": "point defect", "of": {"defect": "interstitial Rb"}, "method": {"name": "r²SCAN supercell at one k-point, searched from several starting structures in PBEsol, corrected for its size, and set against HSE06's band edges", "program": "VASP 6.6.1, with our DFT code for the band edges and the permittivity, and pydefect 0.10.1 for the correction"}, "notes": ["Charges from +1 to −1 were calculated, in a supercell of 72 atoms whose images lie 10.4 Å apart. There, at one mean-value k-point, away from Γ, VASP relaxed six defect structures with PBEsol, and then, with r²SCAN, the best at each charge that the defect held. A relaxation stops, often at its first step in the second functional, once it is predicted to gain under 4 meV more in the first or 8 meV in the second, and that gain is counted. One that runs out of steps may have up to 50 meV left. The size correction (after Kumagai and Oba) uses a static permittivity of 6.1 to 7.8 by axis.", "Only its likeliest places were calculated, so a lower one may have been missed. Only the nearest neighbours are listed, so longer bonds may be left out.", "The remaining notes are on the crystal's structure and ground state.", "In a wide-gap oxide of Ti, V, Nb, Ta, Mo or W, the gap in r²SCAN is typically 0 to 15% below the measured edge of absorption, by our tests."], "caution": "Some of these results are doubtful; see the notes after them.", "values": {"stable_charges": null, "transition_levels": null, "formation_energy_with_fermi_level_at_valence_band_top_eV": null, "formation_energy_with_fermi_level_in_mid_gap_eV": null}, "structure": {"cell": {"a": 7.06, "b": 14.106, "c": 6.044}, "sites": [["Rb", "4b", 0.25, 0.0475, 0], ["Rb", "4b", 0.25, 0.2282, 0.4877], ["Mo", "4b", 0.25, 0.385, 0.0106], ["O", "8c", 0.0619, 0.3839, 0.1918], ["F", "4b", 0.25, 0.018, 0.458], ["F", "4b", 0.25, 0.2475, 0.974], ["F", "8c", 0.0694, 0.378, 0.7449]], "relaxed_in": "r²SCAN", "starting_structure": "a calculated one from the Materials Project"}, "ground_state": {"method": "r²SCAN", "program": "our DFT code", "energy_above_hull_meV_per_atom": 0, "magnetic_order": "none"}, "notes_on_the_results": {"notes": ["The band edges are HSE06's, by our DFT code, 5.1 eV apart. Aligned by the mean electrostatic potential, HSE06's valence-band top lies 0.81 eV below r²SCAN's, and its conduction-band bottom 0.44 eV above r²SCAN's, whose gap is 3.86 eV with the supercell's settings. Unless it is said below, a deep level stays put while those edges move, so its depth changes by that edge's shift.", "The defect's levels aren't settled, since at a charge of −1 a run didn't finish or didn't settle.", "The study goes on without counting those runs of the defect, so none of the numbers below is settled. That leaves no calculated state at a charge of −1, though one there may be stable. It may lie far lower, so any formation energy below may be far too high, and any charge beyond those that were calculated is a guess. As the Fermi level rises through the gap, the defect's charge goes from +1 to 0. (+1/0) lies 3.21 eV above the valence-band top and 1.91 eV below the conduction-band bottom: its electron traps itself on a single Mo (one with 4 F and 2 O neighbours). That comes from the closed shell's own orbital, counted from the band edge, which avoids the self-interaction that spreads such a carrier. This level moves with that edge, so HSE06's shift is no part of its depth.", "At a charge of +1, it has 3 F at 2.60 to 2.72 Å, 3 O at 2.67 to 2.83 Å and 2 Rb at 3.00 to 3.08 Å, and 2 F atoms have moved 2.0 to 2.1 Å away from it. At a charge of 0 the defect has the trapped electron. 73% of its orbital is on one Mo, with 12% on one O nearby. The Mo's 2 bonds to O, of 1.70 to 1.73 Å, lengthen by between 0.02 and 0.06 Å, and its 4 bonds to F, of 1.90 to 2.09 Å, lengthen by 0.09 Å.", "Formation energy, not settled: 1.62 eV with the Fermi level in mid-gap (−0.94 eV at the valence-band top and 2.27 eV at the conduction-band bottom), under the conditions of growth that favour the defect most, with a chemical potential, counted from the element at 0 K, of −2.40 eV for Rb, in equilibrium with solid RbF from the Materials Project and solid Rb₃Mo₂O₄F₅ (structure by analogy). Under the conditions that favour it least, it costs 1.51 eV more. Where the energy is below zero, the defect would form until it had moved the Fermi level.", "At a charge of 0 the defect can capture a hole from the valence-band top, which frees 3.21 eV. Its luminescence isn't settled, since its levels aren't, so these numbers are only for information. The atoms then move, by 3.8 amu^½ Å in mass-weighted distance, and give 1.12 eV to phonons, so the emission peaks at 2.09 eV. Of that relaxation, 0.43 eV is the correction for the cell's size, mostly for the ions' polarisation beyond it. The motion and its forces are only those within the cell. By the forces that set off that motion, the phonons' mean energy is 64 meV, and so the Huang–Rhys factor is 17. That makes the band 0.63 eV wide at half its height in the cold, and 0.69 eV at 300 K. The two states' parabolas cross 0.97 eV up, which is the classical barrier to capture without light. Any error in HSE06's gap passes into these energies.", "At a charge of −1 at least one starting structure didn't settle, or rearranged the whole cell, and is left out.", "Another form of this crystal is 1 meV per atom lower, so this one may be unstable to a distortion that this supercell can't hold."], "on_the_method": {"known_error": "This sort of defect wasn't checked systematically, but donors' levels deeper than 0.1 eV were 0.4 eV from measured ones on average, and anion vacancies' 0.6 eV; formation energies were 0.5 eV off for Schottky and Frenkel pairs, nearly all in halides, and a like calculation of neutral oxygen vacancies was 0.8 eV off."}}, "run_times": {"this_property": ["Our DFT code, r²SCAN single point (18 atoms, 36 k-points): 19 s on 4 vCPUs (Intel Xeon).", "Our DFT code, HSE06 single point with band energies (18 atoms, 3×3×3 k-mesh, bands at 2 k-points): 37 s on 16 vCPUs (AMD EPYC).", "Our DFT code, r²SCAN single point with band energies (18 atoms, 72 k-points, bands at 4 k-points): 32 s on 4 vCPUs (Intel Xeon).", "Our DFT code, r²SCAN DFPT Γ-point phonons, permittivity and Born charges with their ground state (18 atoms, 36 k-points, further k-points of its own for the field's response): 31 s on 16 vCPUs (AMD EPYC).", "pydefect, finite-size charge corrections, 12 runs: 2 to 3 s each on 4 vCPUs, summing to 28 s.", "Its runs, timed or not, include those on the perfect crystal, and any on an element, but not those behind its hull of competing phases."]}}